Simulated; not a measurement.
{"formula": "RhIrGaAl", "space_group": "P4mm", "property": "optical response and colour of a metal", "method": {"name": "r²SCAN", "program": "dft", "known_error": "In our tests on 21 metals, its reflectance near 633 nm missed the measured one by 4 percentage points in the median, but by 19 to 28 in copper, TiN and AuAl₂, and in an earlier test by 38 in VN."}, "notes": ["The spectrum is that of independent particles, without local fields or spin–orbit coupling. The free electrons' damping isn't calculated, but taken as 0.1 eV. The transitions between bands are smeared by 0.1 eV, and their lifetimes, which would smooth peaks and dips, are left out.", "A reflectance is a flat surface's at normal incidence, and the colour is that of its mirror reflection in daylight. They and ε are means over polarisations. The film is free-standing and has that mean ε, and the sunlight is AM1.5G. The sphere is far smaller than the wavelength, and a value for a range is a mean over photon energy.", "The lowest plasmon is taken as the first energy at which ε₁ rises through zero with an ε₂ under 2, or under 5 if that zero is sharp. The strongest peak of energy loss can lie far higher. Over 8 eV ε₁ often grazes zero, so the plasmon can be many eV wide, and another zero could have counted. Its energy hasn't been tested against measurement."], "structure": {"cell": {"a": 2.998, "c": 5.996}, "sites": [["Rh", "1a", 0, 0, 0], ["Ir", "1a", 0, 0, 0.4969], ["Ga", "1b", 0.5, 0.5, 0.7538], ["Al", "1b", 0.5, 0.5, 0.2467]], "relaxed_in": "r²SCAN", "starting_structure": "a calculated one from the Open Quantum Materials Database"}, "values": {"unscreened_plasma_energy_of_free_electrons_eV": 4.6, "least_unscreened_plasma_energy_over_polarisations_eV": 4.28, "polarisation_of_plasmon_and_onset": "none, as they are those of the mean ε", "lowest_plasmon_eV": 20.21, "interband_onset_eV": null, "reflectance_percent": {"450 nm": 43, "550 nm": 44, "633 nm": 45, "650 nm": 45}, "permittivity_at_633_nm": {"ε1": 4.1, "ε2": 15}, "interband_ε2": {"0.5 eV": 19, "0.75 eV": 26, "1 eV": 24, "1.25 eV": 22, "1.5 eV": 19, "2 eV": 15, "3 eV": 13, "5 eV": 6.1}, "colour_CIELAB": {"L*": 72, "a*": 1, "b*": 1, "C*": 2}, "sunlight_absorbed_by_an_opaque_piece_percent": 49, "daylight_through_a_10_nm_film_percent": 31, "width_of_hyperbolic_range_eV": 0.0, "absorption_of_a_small_sphere_in_water_um2_per_um3": {"400 to 700 nm": 15, "700 to 1350 nm": 6.8}, "mean_interband_ε2_from_800_to_2500_nm": 23}, "ground_state": {"method": "r²SCAN", "program": "dft", "energy_above_hull_meV_per_atom": 40, "magnetic_order": "none"}, "notes_on_the_results": {"notes": ["The free electrons' plasma energy is 4.60 eV (4.8 across c and 4.3 along c). The mean ε₁ first rises through zero at 1.18 eV, but with an ε₂ of 23 that is too damped to count as a plasmon. The lowest zero that is sharp, or has little loss, is the plasmon at 20.21 eV.", "Up to 8 eV, the mean ε₂ of the transitions between bands has a local peak of 27 at 0.8 eV. It is already over 1 at 0.3 eV, the lowest energy that is looked at, so no onset is given. A clear window, in which it stays under 1 just above the plasmon, is looked for only where the plasmon lies under 5 eV.", "Between 0.5 and 5 eV, a small sphere of it in water absorbs with its most prominent peak at 4.92 eV, where its cross-section for each volume is 57 μm² per μm³ and ε is 0.61 + 6.4i for the polarisation that absorbs most. The sphere's plasmon needs ε₁ near −3.5 and a small ε₂.", "From 4.18 eV to 4.33 eV, ε₁ is negative for one polarisation and positive for another, and that is the widest of several such stretches. But to count as hyperbolic it has to be larger in size than ε₂ in both, and no such range is 0.05 eV wide. Within that stretch it comes nearest at 4.23 eV, where ε is −0.27 + 11i across c and 0.24 + 10i along c."]}, "run_times": {"this_property": ["r²SCAN single point with independent-particle optics (4 atoms, 1,000 k-points, 54 bands, k·p interpolation between the k-points): 89 s on 4 vCPUs (Intel Xeon)."]}}